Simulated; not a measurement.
{"formula": "VP3O9", "space_group": "P2_12_12_1", "property": "electric field gradients and quadrupole couplings", "method": {"name": "r²SCAN+U (U = 1 eV on V)", "program": "dft", "known_error": "In our tests on 74 crystals, none a known magnet or with a U, 83 quadrupole couplings lay typically 10% from the measured ones, but small ones can be far off, and in four salts with nearly degenerate d orbitals Fe's Mössbauer splittings were mostly 1.6 to 3 times too large."}, "notes": ["The gradients are for atoms at rest. Vzz is the tensor's principal value of largest size. A coupling is the size of eQVzz/h, for the isotope's tabulated quadrupole moment Q (Stone, IAEA, INDC(NDS)-0833, 2021). A site's number counts its element's sites in the structure's order.", "The gradients are those of the magnetic state, whose order, uneven filling of the orbitals or slight distortion can give a site a gradient or an asymmetry that the structure's symmetry forbids. Where it makes a site's atoms differ, the largest is given. An NQR line leaves out the hyperfine field of that order, which would split it.", "The remaining notes are on the crystal's structure and ground state.", "In our tests on oxides, the gap in r²SCAN with a U missed measured ones by 0.5 eV on average, and was about as often too wide as too narrow.", "r²SCAN+U can choose the wrong magnetic order, or give one to a crystal that really has none."], "caution": "Some of these results are doubtful; see the notes after them.", "values": {"sites": {"V": {"Vzz_1e21_V_per_m2": -7.88, "asymmetry": 0.05, "Vzz_axis": "at 85° to its shortest bond (to O)", "isotope": "51V", "quadrupole_coupling_size_MHz": 9.91, "highest_NQR_line_MHz": 2.12}, "P1": {"Vzz_1e21_V_per_m2": -7.08, "asymmetry": 0.5}, "P2": {"Vzz_1e21_V_per_m2": -6.18, "asymmetry": 0.85}, "P3": {"Vzz_1e21_V_per_m2": -6.37, "asymmetry": 0.68}, "O1": {"Vzz_1e21_V_per_m2": 14.3, "asymmetry": 0.25, "isotope": "17O", "quadrupole_coupling_size_MHz": 8.85, "highest_NQR_line_MHz": 2.62}, "O2": {"Vzz_1e21_V_per_m2": 9.3, "asymmetry": 0.14, "isotope": "17O", "quadrupole_coupling_size_MHz": 5.76, "highest_NQR_line_MHz": 1.72}, "O3": {"Vzz_1e21_V_per_m2": 9.09, "asymmetry": 0.18, "isotope": "17O", "quadrupole_coupling_size_MHz": 5.63, "highest_NQR_line_MHz": 1.68}, "O4": {"Vzz_1e21_V_per_m2": 9.01, "asymmetry": 0.28, "isotope": "17O", "quadrupole_coupling_size_MHz": 5.58, "highest_NQR_line_MHz": 1.65}, "O5": {"Vzz_1e21_V_per_m2": 9.53, "asymmetry": 0.25, "isotope": "17O", "quadrupole_coupling_size_MHz": 5.9, "highest_NQR_line_MHz": 1.75}, "O6": {"Vzz_1e21_V_per_m2": 13.6, "asymmetry": 0.43, "isotope": "17O", "quadrupole_coupling_size_MHz": 8.41, "highest_NQR_line_MHz": 2.44}, "O7": {"Vzz_1e21_V_per_m2": 10.4, "asymmetry": 0.11, "isotope": "17O", "quadrupole_coupling_size_MHz": 6.42, "highest_NQR_line_MHz": 1.92}, "O8": {"Vzz_1e21_V_per_m2": 9.78, "asymmetry": 0.31, "isotope": "17O", "quadrupole_coupling_size_MHz": 6.05, "highest_NQR_line_MHz": 1.78}, "O9": {"Vzz_1e21_V_per_m2": 14.1, "asymmetry": 0.4, "isotope": "17O", "quadrupole_coupling_size_MHz": 8.71, "highest_NQR_line_MHz": 2.54}}}, "structure": {"cell": {"a": 8.438, "b": 8.48, "c": 8.566}, "sites": [["V", "4a", 0.1315, 0.1421, 0.1499], ["P", "4a", 0.0325, 0.6793, 0.6896], ["P", "4a", 0.1832, 0.5121, 0.1899], ["P", "4a", 0.2013, 0.1945, 0.5504], ["O", "4a", 0.0422, 0.2244, 0.6461], ["O", "4a", 0.0947, 0.1232, 0.9164], ["O", "4a", 0.1021, 0.3725, 0.1193], ["O", "4a", 0.1012, 0.5922, 0.3227], ["O", "4a", 0.135, 0.8119, 0.6366], ["O", "4a", 0.1429, 0.5346, 0.7444], ["O", "4a", 0.1544, 0.1635, 0.3864], ["O", "4a", 0.1927, 0.917, 0.1347], ["O", "4a", 0.2185, 0.6348, 0.054]], "relaxed_in": "r²SCAN+U (U = 1 eV on V)", "starting_structure": "a calculated one from the Materials Project"}, "ground_state": {"method": "r²SCAN+U", "program": "dft", "energy_above_hull_meV_per_atom": 9, "magnetic_order": "ferromagnetic", "kind_of_order_is_decided_in_this_method": false}, "notes_on_the_results": {"notes": ["Among the atoms of V, Vzz lies along 4 different directions.", "By Löwdin's projections, V's d orbitals hold 3.10 electrons, and dxy + dx²−y² − (dxz + dyz)/2 − dz² is −0.52, with z along the axis of Vzz. These counts move charge from anions to cations, so they compare only between sites with like neighbours, and to about 0.03 electron. A positive imbalance makes Vzz more positive, but uneven p orbitals, which aren't counted, often outweigh it.", "Where the asymmetry is near 1, Vzz's sign and axis say little.", "The remaining notes are on the crystal's structure and ground state.", "The crystal lies 9 meV per atom above another structure of this formula, a measured one (COD 1530419) in space group Cc.", "The magnetic order is undecided, since the lowest states are too close to rank with confidence.", "The gap depends on the order: in r²SCAN+U and on the same k-points, another state, with opposed spins and no net moment, has a gap that is 0.09 eV wider.", "The electrons with a U may settle in several states, and this is the lowest that a search found in this cell."]}, "run_times": {"this_property": ["r²SCAN+U single point with electric field gradients (52 atoms, 72 k-points, spin-polarised): 1.8 min on 16 vCPUs (AMD EPYC).", "r²SCAN+U single point (52 atoms, 72 k-points, spin-polarised): 2.4 min on 16 vCPUs (AMD EPYC).", "Together these used 67 vCPU-minutes."]}}